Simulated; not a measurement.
{"material": "amorphous Ge₂₂Te₅₅Se₂₃", "nominal_atomic_percent": {"Ge": 22.0, "Se": 23.0, "Te": 55.0}, "how_its_cells_were_made": "A learned potential (a NEP) cooled 6 melts of about 100 atoms (starting temperature 1200 K) at 0.7 K/ps, under 0.3 GPa, and another, PET-MAD, annealed them. VASP, in r²SCAN+rVV10 without spin, then relaxed each glass's atoms and volume at 0 K. The melts were cooled under a load, which was chosen to bring six trial glasses near their measured densities. So fast a quench leaves more disorder than a real glass has, and the composition may really crystallise or unmix.", "cell": "Number 1 of 6. One cell's values scatter about the glass's.", "atoms_in_the_cell": {"Ge": 22, "Se": 23, "Te": 55}, "structure": {"method": "A learned potential's quench, last relaxed in r²SCAN+rVV10 by our DFT code.", "cubic_cell_side_angstrom": 15.001, "positions_angstrom": {"Ge": [[11.2, 6.2, 14.98], [8.72, 1.46, 7.39], [0.67, 7.84, 0.86], [11.63, 11.83, 9.57], [9.3, 2.63, 0.74], [14.78, 2.93, 4.71], [8.16, 4.95, 6.45], [3.13, 3.84, 12.06], [2.41, 5.61, 5.41], [6.97, 11.26, 9.55], [8.59, 10.5, 14.73], [11.37, 9.74, 0.85], [3.93, 13.97, 9.35], [0.93, 5.21, 9.05], [3.98, 13.66, 13.11], [6.16, 3.61, 13.43], [11.45, 0.44, 10.03], [12.0, 8.05, 9.16], [2.37, 8.96, 3.25], [6.58, 13.19, 0.73], [5.15, 14.72, 6.45], [2.82, 2.05, 4.68]], "Se": [[5.09, 2.6, 11.57], [2.37, 3.01, 14.13], [11.88, 12.79, 14.04], [12.78, 9.99, 10.41], [13.03, 13.65, 10.14], [1.22, 2.17, 2.92], [6.81, 6.36, 5.0], [8.15, 12.75, 14.01], [2.91, 5.3, 7.73], [13.87, 4.59, 7.95], [4.06, 4.1, 4.55], [3.05, 7.94, 1.21], [12.36, 6.54, 12.94], [8.9, 6.37, 14.34], [3.19, 7.85, 5.19], [0.01, 8.9, 2.92], [8.15, 2.74, 5.5], [10.52, 9.63, 13.63], [11.92, 7.65, 1.79], [4.99, 14.76, 14.96], [9.41, 10.58, 1.99], [4.48, 0.37, 4.24], [9.44, 14.83, 11.11]], "Te": [[7.93, 9.27, 11.33], [14.77, 9.13, 13.83], [0.9, 12.7, 4.2], [8.41, 2.34, 13.33], [6.81, 4.81, 8.66], [1.78, 9.25, 9.05], [11.56, 12.64, 3.53], [10.66, 5.59, 6.76], [9.34, 12.18, 10.91], [3.31, 11.26, 4.06], [2.02, 0.25, 12.35], [4.2, 12.4, 7.3], [7.75, 6.23, 1.6], [10.06, 0.32, 1.7], [1.79, 14.08, 1.45], [11.27, 0.84, 7.48], [4.63, 3.41, 0.58], [4.35, 9.59, 10.14], [13.79, 14.35, 13.4], [7.27, 3.52, 2.15], [14.22, 0.02, 1.12], [3.37, 11.17, 13.25], [14.46, 5.03, 13.3], [7.95, 9.38, 7.58], [4.23, 1.35, 8.25], [11.27, 5.02, 4.1], [14.92, 5.33, 0.99], [12.26, 2.35, 4.25], [8.27, 2.68, 9.62], [7.66, 14.57, 2.7], [12.7, 2.22, 11.49], [11.19, 11.9, 6.98], [5.52, 8.07, 8.06], [9.51, 7.42, 10.03], [0.06, 11.79, 6.84], [0.67, 7.27, 10.68], [8.24, 8.27, 3.95], [3.62, 6.41, 12.0], [11.64, 3.86, 0.97], [14.52, 9.19, 6.58], [1.35, 3.02, 10.4], [6.36, 6.06, 12.52], [1.13, 11.45, 14.89], [13.4, 14.4, 4.43], [7.67, 14.13, 6.82], [11.52, 9.19, 6.65], [5.78, 13.71, 11.21], [7.16, 10.55, 5.18], [13.08, 11.83, 1.12], [12.41, 4.57, 10.06], [14.92, 5.56, 4.66], [6.4, 9.18, 14.63], [5.58, 10.92, 1.62], [1.17, 1.8, 6.67], [1.57, 13.51, 10.24]]}}, "density": {"method": "The volume that VASP's r²SCAN+rVV10 gave after the learned potential's quench.", "known_error": "It was about 4% under the measured density in 32 chalcogenide glasses and films.", "g_per_cm3": 5.13}, "thermal_conductivity": {"method": "Calculated by the harmonic theory of Allen and Feldman, in r²SCAN+rVV10 without spin, by our plane-wave PAW DFT code. That relaxed the cell's atoms again at its volume, to 0.003 eV/Å, and found its force constants by perturbation theory, at 300 eV and Γ. They were interpolated to 4×4×4 wavevectors, with the long-ranged forces of the Born charges. A mode's diffusivity sums its couplings to the others by the heat flux, and we gave that sum's delta function a Gaussian's standard deviation of 0.3 meV, which is four spacings of the lower half of the modes. The modes have Bose–Einstein statistics, and the structure is frozen at every temperature. Anharmonicity, the long free paths of sound waves, any electrons' heat and a film's interfaces are left out.", "known_error": "It usually reads low, and it failed its check on changes. For about 35 chalcogenide glasses and films at room temperature, it gave a median of about 0.75 of the measured value, and 0.6 to 1.15 for eight in ten. Most bulk selenides read about 0.7, as did Ge₂Sb₂Te₅, the best-measured film, while one laboratory's films and two Te-rich glasses mostly read high. It followed the changes among bulk Ge–Ga–Se glasses, but among like tellurides it did worse than assuming none. Other temperatures are unchecked, and many such glasses soften or crystallise below 600 K.", "at_300_k_w_per_m_k": 0.12, "along_x_y_and_z_at_300_k_w_per_m_k": [0.119, 0.131, 0.11], "by_temperature_w_per_m_k": {"100 K": 0.113, "150 K": 0.117, "200 K": 0.119, "250 K": 0.12, "300 K": 0.12, "400 K": 0.121, "500 K": 0.121, "600 K": 0.121}}, "dielectric_response": {"method": "Perturbation theory in r²SCAN+rVV10 by our DFT code, on one shifted k-point, with the ions' part from the harmonic modes at Γ. One soft mode can dominate that part in a cell.", "known_error": "These weren't checked against measurements, and defect levels in a quenched cell's gap can inflate them. In 99 chalcogenide cells the electronic constant was a median 6% above that of a method in VASP, and the static one 9%. In this cell, the program warned that the k-points may be too few for this response.", "electronic_dielectric_constant": 13.0, "static_dielectric_constant": 21.2, "mean_born_charges_e": {"Ge": 2.31, "Se": -1.58, "Te": -0.26}}, "run_times": ["r²SCAN+rVV10 relaxation, perturbation theory with a field and Allen–Feldman sums in our DFT code (100 atoms): 3,580 s on 16 vCPUs (AMD EPYC)."]}